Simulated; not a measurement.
{"formula": "Mn4InGaC2", "space_group": "P-6m2", "property": "electric field gradients and quadrupole couplings", "method": {"name": "r²SCAN", "program": "dft", "known_error": "In our tests on 74 crystals, none a known magnet or with a U, 83 quadrupole couplings lay typically 10% from the measured ones, but small ones can be far off, and in four salts with nearly degenerate d orbitals Fe's Mössbauer splittings were mostly 1.6 to 3 times too large."}, "notes": ["The gradients are for atoms at rest. Vzz is the tensor's principal value of largest size. A coupling is the size of eQVzz/h, for the isotope's tabulated quadrupole moment Q (Stone, IAEA, INDC(NDS)-0833, 2021). A site's number counts its element's sites in the structure's order.", "Spin–orbit coupling is left out, which can move the gradients at and beside In. In our tests it moved some heavy elements' by next to nothing, and Bi's in Bi₂Se₃ by over half.", "The gradients are those of the magnetic state, whose order, uneven filling of the orbitals or slight distortion can give a site a gradient or an asymmetry that the structure's symmetry forbids. Where it makes a site's atoms differ, the largest is given. An NQR line leaves out the hyperfine field of that order, which would split it.", "The remaining notes are on the crystal's structure and ground state.", "r²SCAN can give a metal moments that are too large, or that the real one lacks, and can choose the wrong order."], "caution": "Some of these results are doubtful; see the notes after them.", "structure": {"cell": {"a": 2.962, "c": 12.745}, "sites": [["Mn", "2g", 0, 0, 0.3403], ["Mn", "2h", "1/3", "2/3", 0.1799], ["In", "1a", 0, 0, 0], ["Ga", "1d", "1/3", "2/3", 0.5], ["C", "2i", "2/3", "1/3", 0.2586]], "relaxed_in": "r²SCAN", "starting_structure": "a calculated one from the Open Quantum Materials Database"}, "values": {"sites": {"Mn1": {"Vzz_1e21_V_per_m2": -0.91, "asymmetry": 0.0, "isotope": "55Mn", "quadrupole_coupling_size_MHz": 7.25, "highest_NQR_line_MHz": 2.18}, "Mn2": {"Vzz_1e21_V_per_m2": 0.17, "asymmetry": 0.0, "isotope": "55Mn", "quadrupole_coupling_size_MHz": 1.35, "highest_NQR_line_MHz": 0.405}, "In": {"Vzz_1e21_V_per_m2": -13.3, "asymmetry": 0.0, "isotope": "115In", "quadrupole_coupling_size_MHz": 248, "highest_NQR_line_MHz": 41.4}, "Ga": {"Vzz_1e21_V_per_m2": -10.0, "asymmetry": 0.0, "Vzz_axis": "along c", "isotope": "69Ga", "quadrupole_coupling_size_MHz": 41.4, "highest_NQR_line_MHz": 20.7}, "C": {"Vzz_1e21_V_per_m2": 0.49, "asymmetry": 0.0}}}, "ground_state": {"method": "r²SCAN", "program": "dft", "energy_above_hull_meV_per_atom": 28, "magnetic_order": "antiferromagnetic"}, "notes_on_the_results": {"notes": ["By Löwdin's projections, Ga's p orbital along the axis of Vzz holds 1.01 electrons, and the two across it 0.70 each on average. These counts move charge from anions to cations, so they compare only between sites with like neighbours, and to about 0.03 electron. In our tests such counts followed large changes of a gradient, but not always those of about 10%.", "At Mn1, Mn2, In and C, a coarser mesh of k-points may change the gradient by up to a quarter, or by 0.04 × 10²¹ V/m² where it is small."]}, "run_times": {"this_property": ["r²SCAN single point with electric field gradients, 2 runs (8 atoms, spin-polarised): 48 s (2,205 k-points) and 1.8 min (5,488 k-points) on 16 vCPUs (AMD EPYC).", "r²SCAN single point (8 atoms, 1,156 k-points, spin-polarised): 32 s on 16 vCPUs (AMD EPYC).", "Together these used 49 vCPU-minutes."]}}